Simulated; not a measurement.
{"formula": "Cu17In2", "space_group": "R-3m", "property": "relaxed structure and formation energy", "method": {"name": "r²SCAN", "program": "dft", "known_error": "On alloys and other crystals with few anions or none in our tests, it missed measured formation enthalpies by 0.05 eV per atom and volumes by 1.5% on average. Its competing phases and elements may have used any of our builds. Put on one zero, their energies agreed within 0.13 meV per atom in nine of ten, but about one magnetic run in fifty ended in another state."}, "notes": ["A learned potential took the relaxation's first steps, and DFT finished it. No distortion of lower symmetry was looked for, except any that an order of spins or orbitals brings, so the crystal may be unstable against one.", "The hull is built from a list of measured and predicted phases of these elements, in the same method. Most of those were relaxed by a learned potential and then loosely by DFT, which in a few left the potential's cell as it was.", "In our tests the cohesive energies of 22 transition metals missed by 0.4 eV per atom on average, and a compound carries its elements' errors in proportion.", "The states at the Fermi level are averaged over about 0.1 eV.", "A label such as Cu1 counts that element's sites, in the structure's order.", "The formation energy is relative to fcc Cu and tetragonal In.", "Our list of phases has no other structure of this formula, so none was compared."], "values": {"formation_energy_eV_per_atom": 0.069, "energy_above_hull_meV_per_atom": 82, "cohesive_energy_eV_per_atom": 3.67, "band_gap_eV": 0.0, "states_at_fermi_level_per_eV_per_atom": 0.32, "unenhanced_sommerfeld_coefficient_mJ_per_K2_per_mol_of_atoms": 0.75, "density_g_per_cm3": 8.85, "volume_Å3_per_atom": 12.94, "magnetic_order": "none", "dimensions_of_bonding": 3, "is_polar": false, "nearest_neighbours_Å": {"Cu–Cu": 2.4, "Cu–In": 2.9}, "neighbours": {"Cu1": "13 Cu at 2.42 to 2.79 Å and 1 In at 3.02 Å", "Cu2": "10 Cu (4 at 2.40, 4 at 2.43 and 2 at 2.54 Å) and 2 In at 3.23 Å [distorted icosahedron]", "Cu3": "10 Cu at 2.43 to 2.79 Å and 2 In at 2.90 Å", "Cu4": "9 Cu at 2.40 to 2.61 Å and 3 In (1 at 2.99, 1 at 3.14 and 1 at 3.18 Å) [distorted icosahedron]", "In": "19 Cu at 2.90 to 3.23 Å"}, "shortest_distances_of_other_pairs_Å": {"In–In": 3.93}, "lowest_mixture_of_other_formulas": [{"formula": "Cu", "share_of_atoms": 0.649}, {"formula": "Cu7In3", "space_group": "P-1", "share_of_atoms": 0.351, "formation_energy_eV_per_atom": -0.038, "structure_is_from": "the Materials Project"}], "energy_above_that_mixture_meV_per_atom": 82}, "structure": {"cell": {"a": 8.29, "c": 12.389}, "sites": [["Cu", "6c", 0, 0, 0.0977], ["Cu", "9d", 0.5, 0, 0.5], ["Cu", "18f", 0.3035, 0, 0], ["Cu", "18h", 0.1659, 0.8341, 0.488], ["In", "6c", 0, 0, 0.3415]], "relaxed_in": "r²SCAN", "before_relaxation": {"source": "a calculated one from the Alexandria database", "space_group": "R-3m", "cell": {"a": 8.409, "c": 12.558}, "sites": [["Cu", "6c", 0, 0, 0.098], ["Cu", "9d", 0.5, 0, 0.5], ["Cu", "18f", 0.3043, 0, 0], ["Cu", "18h", 0.1659, 0.8341, 0.4885], ["In", "6c", 0, 0, 0.3435]]}}, "notes_on_the_results": {"notes": ["No lower state came from starting with parallel spins."]}, "run_times": {"relaxation_and_ground_state": ["The learned potential PET-MAD, first guess at the structure, which DFT may not use (19 atoms): 14 s on 4 vCPUs (AMD EPYC).", "r²SCAN single point, 2 runs (19 atoms): 39 s (50 k-points, spin-polarised) and 48 s (175 k-points, light settings) on 4 vCPUs (Intel Xeon).", "r²SCAN single point, 3 runs (19 atoms): from 9 s (400 k-points) to 17 s (175 k-points, spin-polarised, light settings) on 16 vCPUs, summing to 37 s.", "r²SCAN relaxation, 2 runs (19 atoms): 25 s (400 k-points, 4 steps) and 27 s (175 k-points, 6 steps) on 16 vCPUs (Intel Xeon).", "r²SCAN single point with band energies (19 atoms, 200 k-points, bands at 110 k-points): 41 s on 16 vCPUs (Intel Xeon).", "Together these used 41 vCPU-minutes."]}}